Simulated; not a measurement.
{"formula": "Ni3(BO3)2", "space_group": "Pnnm", "property": "the electronic and static permittivities, Born charges and optical vibrations at Γ", "method": {"name": "the dielectric response, starting from the crystal as relaxed in PBE0", "program": "our DFT code", "run_in": "PBE0", "as_run": ["Our DFT code calculated the response to a field and the vibrations at Γ by perturbation theory in PBE0, for the relaxed crystal, in its magnetic order and averaged over that order's domains. The force constants come from a coarser k-mesh than usual, on which soft polar vibrations come out too soft."], "by_quantity": ["birefringence: PBE0, of the electrons alone, at long wavelengths; in size", "refractive index: PBE0, of the electrons alone, at long wavelengths"], "in_general": "Perturbation theory gives the electronic permittivity and, except in most magnets, the Born charges. Where it can't take the ground state's functional, another stands in. Harmonic vibrations give the ions' part. Against measurements, r²SCAN's electronic permittivity was typically 5% off (HSE06's 2%), at worst 31% high or 66% low, and the top frequency 3%. Across 120 crystals, r²SCAN's static permittivity was typically 4% off below 20, and 21% above. Our DFT code gives the electrons' response and force constants. A repeat uses VASP. Our own scripts take slopes where runs give only forces or Berry phases, impose symmetry and sum rules, find the modes, and apply Gonze and Lee's formulas."}, "caution": "Some of these results are doubtful; see the notes after them.", "values": {"electronic_permittivity": 3.59, "static_permittivity": 7.4, "refractive_index": 1.896, "birefringence": 0.053, "lowest_optical_vibration_at_Γ_in_cm⁻¹": 130, "highest_vibration_at_Γ_without_the_longitudinal_shift_in_cm⁻¹": 1299, "highest_vibration_at_Γ_with_the_longitudinal_shift_in_cm⁻¹": 1422}, "structure": {"cell": {"a": 4.453, "b": 5.407, "c": 8.308}, "sites": [["Ni", "2a", 0, 0, 0], ["Ni", "4f", 0, 0.5, 0.1837], ["B", "4g", 0.4575, 0.2538, 0], ["O", "4g", 0.2468, 0.6762, 0], ["O", "8h", 0.2008, 0.7012, 0.3602]], "relaxed_in": "PBE0", "starting_structure": "a measured one from the Crystallography Open Database"}, "notes_on_the_results": {"notes": ["Our DFT code calculated the response to a field and the vibrations at Γ by perturbation theory in PBE0, for the relaxed crystal, in its magnetic order and averaged over that order's domains. The force constants come from a coarser k-mesh than usual, on which soft polar vibrations come out too soft.", "Electronic permittivity ε∞, with the ions held: 3.71 along a, 3.56 along b and 3.51 along c, with a mean of 3.59. Well below the gap and above the vibrations, the mean gives a refractive index of 1.896, and the birefringence is 0.053.", "Born charges in e, as means over directions: Ni1 +1.99 (principal values +1.40, +2.07 and +2.50), Ni2 +2.20 (principal values +2.02, +2.21 and +2.38), B +2.29 (principal values +1.28, +2.38 and +3.22), O1 −1.90 (principal values −2.67, −1.73 and −1.29), O2 −1.80 (principal values −2.18, −1.71 and −1.49).", "Static permittivity, with the ions free and the cell held: 7.75 along a, 7.75 along b and 6.70 along c, with a mean of 7.40. Of the 3.81 that the ions add to the mean, 0.79 comes from the vibration at 331 cm⁻¹ (kinetic energy 47% O and 43% Ni), 0.64 from that at 318 cm⁻¹ (47% O, 40% Ni and 13% B) and 0.62 from that at 368 cm⁻¹ (50% Ni and 45% O). The lowest vibration that adds 0.1 or more is at 251 cm⁻¹ (88% Ni), and adds 0.23. The polar vibrations' mean frequency, weighted by what each adds and taken over inverse squares, is 363 cm⁻¹. That leaves out those under 208 cm⁻¹, which together add only 0.05.", "Optical vibrations at Γ, without the longitudinal shift, run from 130 to 1299 cm⁻¹, and number 63. The lowest one's kinetic energy is 57% Ni and 36% O, and the highest one's 70% B and 29% O. With the field that a long polar wave brings, the highest frequency in any direction is 1422 cm⁻¹."]}, "run_times": {"this_calculation": ["Our DFT code, PBE0 DFPT Γ-point phonons with their ground state (44 atoms, 12 k-points, spin-polarised): 5.4 h on 32 vCPUs (Intel Xeon).", "Our DFT code, PBE0 single point (44 atoms, 12 k-points, spin-polarised): 5.6 min on 16 vCPUs (AMD EPYC).", "Our DFT code, PBE0 DFPT permittivity and Born charges with their ground state (44 atoms, 12 k-points, spin-polarised): 26 min on 32 vCPUs (AMD EPYC).", "Together these used 187 vCPU-hours."]}}